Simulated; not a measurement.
{"formula": "Pd2OCl2", "space_group": "I4_1/amd", "property": "surface energy and band edges", "of": {"face": "(1 0 1)", "terminations": ["Cl, with Pd at 0.41 Å beneath it as cut", "Cl, with O at 0.26 Å beneath it as cut"]}, "method": {"name": "r²SCAN on a slab, with HSE06 for the band edges that are marked so", "program": "dft", "known_error": "In our tests on ten faces, ionisation energies were on average 0.4 eV off in HSE06 and 0.8 in r²SCAN, and up to 1.1 and 1.7 too low (MgO), and seven faces' affinities 0.3 and 0.4 eV off on average, and up to 0.9 and 1.2; the surface energy is untested."}, "notes": ["The band edges are the crystal's own, and leave out the face's states in the gap, which either side may hold.", "The cut breaks 2.7 Pd–Cl (2.34 Å) and 2.7 Pd–O (2.01 Å) bonds per nm², for the two new faces together.", "The slab's two sides differ, so its energy and stress are their means, and any pair of numbers is in the order of the terminations.", "The slab is bare and stoichiometric. A learned potential (PET-OMat) chose its cut and starting positions, from which r²SCAN relaxed it, with its middle held. A reconstruction may have been missed."], "caution": "The crystal's structure or ground state is in some doubt; see the notes after the results.", "values": {"mean_surface_energy_J_per_m2": 0.59, "ionisation_energy_eV": [6.62, 6.19], "electron_affinity_eV": [5.58, 5.15], "ionisation_energy_hse06_eV": [7.31, 6.98], "electron_affinity_hse06_eV": [4.82, 4.49], "filled_surface_states_above_valence_top_eV": 0.33, "mean_tensile_surface_stress_averaged_over_directions_N_per_m": 0.3, "outer_atoms_move_out_from_slab_middle_A": [{"Cl": 0.03}, {"Cl": 0.08}]}, "structure": {"origin_choice": 2, "cell": {"a": 6.368, "c": 9.879}, "sites": [["Pd", "8c", 0, 0, 0], ["O", "4a", 0, 0.75, 0.125], ["Cl", "8e", 0, 0.25, 0.1735]], "relaxed_in": "r²SCAN", "starting_structure": "a calculated one from the Materials Project", "slab": {"atoms": 40, "thickness_A": 21.4, "surface_cell": {"a": 6.37, "b": 6.68, "gamma": 118.4}}}, "ground_state": {"method": "r²SCAN", "program": "dft", "energy_above_hull_meV_per_atom": 26, "magnetic_order": "none"}, "notes_on_the_results": {"notes": ["Another cut of this face gives 0.66 J/m².", "The remaining notes are on the crystal's structure and ground state.", "In our tests on compounds of Rh, Ir, Pd, Pt or Au with oxygen or a halogen, so narrow a gap in r²SCAN was typically 45 to 65% narrower than HSE06's, which may itself be too wide."]}, "run_times": {"this_property": ["The learned potential PET-OMat, first guess at the structure, which DFT may not use (10 atoms): 8 s on 4 vCPUs (Intel Xeon).", "The learned potential PET-OMat, screening and relaxations of candidate slabs, 4 runs (at most 128 atoms): from 81 s (1 face) to 9.2 min (12 faces) on 16 vCPUs, summing to 15 min.", "r²SCAN relaxation in a fixed cell, 8 runs (cell with vacuum): from 22 s (30 atoms, 9 k-points, 5 steps) to 2.3 min (80 atoms, 8 k-points, 6 steps) on 16 vCPUs (Intel Xeon), summing to 9.3 min.", "r²SCAN single point, 14 runs: from 17 s (60 atoms, 6 k-points, cell with vacuum) to 1.8 min (60 atoms, 20 k-points, cell with vacuum) on 16 vCPUs, summing to 12 min.", "r²SCAN single point, 8 runs: from 14 s (10 atoms, 80 k-points) to 83 s (40 atoms, 6 k-points, cell with vacuum) on 4 vCPUs (Intel Xeon), summing to 5.0 min.", "r²SCAN single point with band energies, 4 runs (cell with vacuum): from 78 s (40 atoms, 25 k-points, bands at 13 k-points) to 3.5 min (80 atoms, 15 k-points, bands at 17 k-points) on 16 vCPUs (Intel Xeon), summing to 7.9 min.", "r²SCAN single point with band energies (10 atoms, 75 k-points, bands at 1 k-point): 10 s on 4 vCPUs (Intel Xeon).", "HSE06 single point with band energies (10 atoms, 75 k-points, bands at 4 k-points): 30 s on 16 vCPUs (Intel Xeon).", "HSE06 single point, 4 runs (cell with vacuum): from 73 s (30 atoms, 9 k-points) to 6.2 min (60 atoms, 6 k-points) on 16 vCPUs (Intel Xeon), summing to 11 min.", "Together these used 15 vCPU-hours.", "These runs were for 5 cuts of its faces together."]}}